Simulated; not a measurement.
{"formula": "Ce2Zr2O7", "space_group": "Fd-3m", "property": "band gap", "method": {"name": "HSE06, without phonons or spin–orbit coupling", "program": "dft", "known_error": "We have no test on such magnets, and in our tests on 44 magnetic insulators of 3d metals HSE06 missed the measured gap by 0.7 eV on average."}, "notes": ["The remaining notes are on the crystal's structure and ground state.", "r²SCAN+U can choose the wrong magnetic order, or give one to a crystal that really has none."], "caution": "The crystal's structure or ground state is in some doubt; see the notes after the results.", "values": {"band_gap_eV": 3.32, "gap_type": "direct", "valence_top_at": "Γ", "conduction_bottom_at": "Γ", "least_direct_gap_eV": 3.32, "sizes_of_the_largest_moments_within_atomic_spheres_μB": {"Ce": 0.94}}, "structure": {"origin_choice": 2, "cell": {"a": 10.756}, "sites": [["Ce", "16c", 0, 0, 0], ["Zr", "16d", 0.5, 0.5, 0.5], ["O", "8a", 0.125, 0.125, 0.125], ["O", "48f", 0.4171, 0.125, 0.125]], "relaxed_in": "r²SCAN+U (U = 1 eV on Ce)", "starting_structure": "a calculated one from the Materials Project"}, "ground_state": {"method": "r²SCAN+U", "program": "dft", "energy_above_hull_meV_per_atom": 0, "band_gap_eV": 1.79, "magnetic_order": "ferromagnetic", "kind_of_order_is_decided_in_this_method": false}, "notes_on_the_results": {"notes": ["Both edges belong to the majority spin.", "The remaining notes are on the crystal's structure and ground state.", "The magnetic order is undecided, since the lowest states are too close to rank with confidence.", "An order of the f orbitals shifts atoms by up to 0.01 Å, which is averaged out in the structure that is given."]}, "run_times": {"this_property": ["HSE06 single point with band energies (22 atoms, 3×3×3 k-mesh, bands at 6 k-points, spin-polarised): 52 min on 16 vCPUs (AMD EPYC)."]}}